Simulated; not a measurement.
{"formula": "SnBSe3", "space_group": "P1", "property": "piezoelectric response", "method": {"name": "r²SCAN+rVV10, from the Berry phases and stresses of strained cells, the Born charges and the vibrations at Γ, at 0 K, with the response to a field in r²SCAN", "program": "dft", "known_error": "In our tests of r²SCAN on three crystals like wurtzite, d₃₃ was 2 to 20% from the measured one, and a soft crystal's coefficients, or those whose electrons' and atoms' parts largely cancel, can be much further off."}, "notes": ["The coefficients are the independent ones of one domain, in Voigt's notation, with x along a and y in the plane of a and b. e is for a held strain, and d for a free crystal. Both change sign in the inverted crystal.", "The values leave out spin–orbit coupling."], "caution": "Some of these results are doubtful; see the notes after them.", "values": {"largest_longitudinal_e_C_per_m2": 1.05, "largest_longitudinal_d_pC_per_N": null, "largest_shear_d_pC_per_N": null, "size_of_hydrostatic_d_pC_per_N": 16.1, "largest_longitudinal_g_mV_m_per_N": null, "largest_thickness_coupling_k2_percent": 11.2, "largest_shear_thickness_coupling_k2_percent": 12.6, "largest_clamped_film_e31f_C_per_m2": 1.04, "largest_harvesting_figure_GPa": 7.4, "e_C_per_m2": {"e11": 0.19, "e12": -0.14, "e13": 0.44, "e14": -0.15, "e15": 0.22, "e16": 0.02, "e21": 0.17, "e22": 0.47, "e23": 0.22, "e24": -0.03, "e25": 0.04, "e26": -0.06, "e31": 0.54, "e32": -0.09, "e33": 0.2, "e34": 0.01, "e35": 0.58, "e36": -0.18}, "d_pC_per_N": null}, "structure": {"cell": {"a": 6.45, "b": 6.725, "c": 6.816, "alpha": 97.11, "beta": 115.79, "gamma": 105.38}, "sites": [["Sn", "1a", 0, 0, 0], ["Sn", "1a", 0.4693, 0.5742, 0.3275], ["B", "1a", 0.3356, 0.3229, 0.8059], ["B", "1a", 0.8563, 0.3913, 0.7719], ["Se", "1a", 0.0042, 0.6631, 0.6865], ["Se", "1a", 0.4182, 0.654, 0.8976], ["Se", "1a", 0.4679, 0.2164, 0.0933], ["Se", "1a", 0.4722, 0.2446, 0.5972], ["Se", "1a", 0.9563, 0.1648, 0.6336], ["Se", "1a", 0.9803, 0.4548, 0.1128]], "relaxed_in": "r²SCAN+rVV10", "starting_structure": "a calculated one from the Alexandria database"}, "ground_state": {"method": "r²SCAN+rVV10", "program": "dft", "energy_above_hull_meV_per_atom": 121, "magnetic_order": "none"}, "notes_on_the_results": {"notes": ["Elastic constants, with the atoms free and no field: C₁₁ = 91.8, C₁₂ = 10.3, C₁₃ = 13.0, C₂₂ = 41.0, C₂₃ = 6.3, C₃₃ = 41.9, C₄₄ = 8.8, C₅₅ = 16.9 and C₆₆ = 15.4 GPa, among others.", "The longitudinal e is largest in size along (x, y, z) = (0.67, 0.00, 0.74), at +1.05 C/m². Of that, +0.37 comes from the electrons with the atoms held, and +0.68 from the atoms' shifts, to which the vibration at 205 cm⁻¹ (89% Se and 11% Sn, by kinetic energy) gives +0.40.", "A plate's most nearly longitudinal thickness vibration has a coupling k² of up to 11.2%, with the plate's normal along (x, y, z) = (0.46, 0.06, 0.89). Along it, the static permittivity with the cell held is 20.2, and the stiffness against stretching is 43 GPa. A shear thickness vibration's k² is up to 12.6%, with the normal along (x, y, z) = (0.16, −0.64, 0.75). Its motion is along (x, y, z) = (0.67, 0.72, 0.20), with an e of 0.49 C/m² in size and a stiffness at zero field of 9.3 GPa. The static permittivity along that normal is 20.4.", "In a film that its substrate holds in the plane, the transverse coefficient e₃₁,f, which is the charge on its faces for a stretch in the plane, is up to 1.04 C/m² in size, with the film's normal along (x, y, z) = (−0.26, −0.33, 0.91). With that normal, e₃₁,f is +1.04 C/m² for a stretch along (x, y, z) = (0.96, −0.05, 0.26), against −0.07 for one across that. Of the +1.04, +0.21 comes from the electrons with the atoms held, and +0.83 from the atoms' shifts, to which the vibration at 112 cm⁻¹ (57% Se and 42% Sn, by kinetic energy) gives +0.70. The harvesting figure e₃₁,f²/ε is up to 7.4 GPa, with the normal along (x, y, z) = (−0.30, −0.30, 0.90), where e₃₁,f is 1.03 C/m² in size and the film's relative permittivity is 16.2.", "The strain coefficients d are too unsure to count one by one, since together they would change by more than a quarter with C₁₁, C₂₂, … C₆₆ each 1 GPa stiffer and the vibrations stiffer by their likely error. Most of that change comes from the elastic constants. So stiffened, the largest longitudinal d would be 28.9 pC/N, a plate's largest voltage coefficient g would be 175 mV m/N and the largest shear coefficient would be 59.3 pC/N. The hydrostatic coefficient, which is the polarisation that an equal pressure on all sides gives, is less sensitive, and is 16.1 pC/N in size.", "Those oversensitive figures came out as follows: the largest longitudinal d 38.9 pC/N, a plate's largest g 232.9 mV m/N and the largest shear coefficient 79.7 pC/N.", "A run warned that its k-mesh is coarse for the Berry phase, since the states at two neighbouring points overlap by only 0.72. So e and the figures that follow from it may be off, by an amount that we haven't tested.", "The remaining notes are on the crystal's structure and ground state.", "At its size, the gap in r²SCAN+rVV10 is typically 20 to 40% too narrow, by our tests, and can be under half the real one."]}, "run_times": {"this_property": ["r²SCAN+rVV10 finite-difference Γ-point phonons with their ground state (10 atoms, 100 k-points): 9.6 min on 16 vCPUs (Intel Xeon).", "r²SCAN DFPT permittivity and Born charges with their ground state (10 atoms, 100 k-points, further k-points of its own for the field's response): 2.0 min on 16 vCPUs (Intel Xeon).", "r²SCAN+rVV10 single point with Berry-phase polarisation, 13 runs (10 atoms, 5×5×5 k-mesh): 13 to 26 s each on 16 vCPUs (Intel Xeon), summing to 4.3 min.", "Together these used 4.2 vCPU-hours."]}}